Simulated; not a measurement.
{"formula": "ZrSi2", "space_group": "Cmcm", "property": "dilute substitutional solute", "of": {"solute": "Ca"}, "method": {"name": "r²SCAN supercell, relaxed in a fixed cell and corrected for its strain", "program": "dft", "known_error": "In pure non-magnetic metals, plain r²SCAN missed 22 measured heats of solution by 0.13 eV on average and up to 0.5, 32 changes of volume by 0.6 Å³ and up to 3.8, with transition metals' the worst, and 18 bindings with a vacancy by 0.07 eV and up to 0.2, and all three heats at saturation were 0.3 to 0.7 eV too high; no compound was checked."}, "notes": ["One atom of Ca took the place of one of Zr or Si in a supercell of 54 atoms that repeats every 9.3 Å, and the atoms were relaxed in the fixed cell. Each of three unlike sites was calculated.", "No site between the atoms was calculated. Each relaxation kept its starting symmetry, so a lower form with less would have been missed. Zero-point motion and the entropy of vibrations are left out.", "An element's sites are numbered in the order in which the structure lists them."], "structure": {"cell": {"a": 3.687, "b": 14.87, "c": 3.666}, "sites": [["Zr", "4c", 0, 0.1059, 0.25], ["Si", "4c", 0, 0.4483, 0.25], ["Si", "4c", 0, 0.7497, 0.25]], "relaxed_in": "r²SCAN", "starting_structure": "a measured one from the Crystallography Open Database"}, "values": {"replaces": "Zr", "heat_of_solution_from_its_element_eV": -0.22, "chemical_potential_of_the_replaced_atom_for_that_heat_from_its_element_eV": -1.97, "heat_of_solution_at_saturation_eV": 1.07, "change_of_volume_Å3_per_solute_atom": 7.1}, "ground_state": {"method": "r²SCAN", "program": "dft", "energy_above_hull_meV_per_atom": 0, "magnetic_order": "none"}, "notes_on_the_results": {"notes": ["Its heat of solution on Zr is −0.22 eV, counted from fcc Ca (space group Fm-3m), so dissolving it gives off heat. That is for the growth of the host that favours the solute most, with a chemical potential, counted from the element at 0 K, of −1.97 eV for Zr, in equilibrium with elemental Si. It would be 2.15 eV on Si2 and 2.26 eV on Si1, in the growth that favours each. At saturation the heat on Zr is 1.07 eV, with chemical potentials, counted from the elements at 0 K, of −1.27 eV for Ca and −1.95 eV for Zr, in equilibrium with solid CaSi₂ from the Materials Project. The higher that is, the less dissolves.", "Relaxing moves the nearest atoms: 10 Si by 0.03 Å outwards on average. By the cell's stress and the host's bulk modulus, each atom of Ca would swell the crystal by 7.1 Å³, or 42% of a mean atom's volume. For the fixed cell's strain, 0.02 eV has been taken off its energy there. No moment was put on the solute."]}, "run_times": {"this_property": ["Choice of a supercell: 2 s on 16 vCPUs (Intel Xeon).", "r²SCAN single point, 3 runs (6 atoms, 1,728 k-points): 17 to 21 s each on 4 vCPUs (AMD EPYC), summing to 55 s.", "r²SCAN single point, 6 runs (54 atoms): from 23 s (16 k-points, spin-polarised) to 86 s (192 k-points) on 16 vCPUs (AMD EPYC), summing to 5.5 min.", "r²SCAN relaxation in a fixed cell, 6 runs (54 atoms, 16 k-points): from 21 s (4 steps) to 35 s (7 steps) on 16 vCPUs (AMD EPYC), summing to 2.6 min.", "Together these used 2.2 vCPU-hours.", "Its runs, timed or not, include those on the perfect crystal, but not any shared ones behind its elements' energies and its competing phases."]}}